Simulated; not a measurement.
{"formula": "CoBr2", "space_group": "P-3m1", "property": "permittivity and refractive index", "units": {}, "notes": ["The starting structure is a calculated one from the Materials Project, with 3 atoms in the primitive cell.", "The ground states with a U are in r²SCAN+U+rVV10 (U = 2.3 eV on Co) and PBE+U (U = 3.32 eV on Co).", "Each ground state has the lowest of a few collinear magnetic orders, which needn't be the real crystal's.", "A method without structure_from relaxed the crystal itself. Its time sums all of its runs on this crystal, with any search of magnetic orders. A method with structure_from starts from that ground state, whose runs its time leaves out, and so does one with relaxed_again_from, which then relaxes the crystal by its own method. Runs on elements and free atoms, which many crystals share, are mostly left out too. Machines differ, so like runs' times can differ severalfold. K-points are counted before symmetry."], "caution": "Some of these results are doubtful; see the notes after them.", "calculated": {"GGAs": [{"method": "BLYP", "program": "our DFT code", "structure_from": "BLYP", "calculation": "the dielectric response", "magnetic_order_of_its_ground_state": "antiferromagnetic", "qualified_as": {"refractive index": "of the electrons alone, at long wavelengths", "birefringence": "of the electrons alone, at long wavelengths; in size"}, "caution": "Some of these results are doubtful; see the notes after them.", "values": {"static permittivity": 5.79, "electronic permittivity": 3.68, "refractive index": 1.92, "birefringence": 0.841}, "details": {"static permittivity": "a mean over directions, with 7.77 along a and 1.82 along c of the calculated P-3m1 cell", "electronic permittivity": "a mean over directions, with 4.66 along a and 1.74 along c of the calculated P-3m1 cell", "refractive index": "a mean over directions, with 2.16 along a and 1.32 along c of the calculated P-3m1 cell"}, "vCPU_hours": 7.5, "longest_run": "Our DFT code, BLYP DFPT Γ-point phonons, permittivity and Born charges with their ground state (12 atoms, 75 k-points, 144-point k-mesh for the field's response in a reduced basis, spin-polarised): 28 min on 16 vCPUs (Intel Xeon)", "notes_on_the_results": {"notes": ["Its relaxation moved far from the starting structure, so its bonding may differ from the real crystal's.", "In BLYP, whose gaps are usually too narrow, the least direct gap is only 0.50 eV, so the index and the figures that follow from it may be too large."]}}, {"method": "PBE", "program": "our DFT code", "structure_from": "PBE", "calculation": "the dielectric response", "magnetic_order_of_its_ground_state": "antiferromagnetic", "qualified_as": {"refractive index": "of the electrons alone, at long wavelengths", "birefringence": "of the electrons alone, at long wavelengths; in size"}, "caution": "Some of these results are doubtful; see the notes after them.", "values": {"static permittivity": 8.37, "electronic permittivity": 5.94, "refractive index": 2.44, "birefringence": 0.982}, "details": {"static permittivity": "a mean over directions, with 10.9 along a and 3.35 along c of the calculated P-3m1 cell", "electronic permittivity": "a mean over directions, with 7.4 along a and 3.02 along c of the calculated P-3m1 cell", "refractive index": "a mean over directions, with 2.72 along a and 1.74 along c of the calculated P-3m1 cell"}, "vCPU_hours": 8.2, "longest_run": "Our DFT code, PBE DFPT Γ-point phonons, permittivity and Born charges with their ground state (12 atoms, 120 k-points, 480-point k-mesh for the field's response in a reduced basis, spin-polarised): 31 min on 16 vCPUs (Intel Xeon)", "notes_on_the_results": {"notes": ["In PBE, whose gaps are usually too narrow, the least direct gap is only 0.40 eV, so the index and the figures that follow from it may be too large."]}}, {"method": "revPBE", "program": "our DFT code", "structure_from": "revPBE", "calculation": "the dielectric response", "magnetic_order_of_its_ground_state": "antiferromagnetic", "qualified_as": {"refractive index": "of the electrons alone, at long wavelengths", "birefringence": "of the electrons alone, at long wavelengths; in size"}, "caution": "Some of these results are doubtful; see the notes after them.", "values": {"static permittivity": 6.49, "electronic permittivity": 4.23, "refractive index": 2.06, "birefringence": 0.829}, "details": {"static permittivity": "a mean over directions, with 8.59 along a and 2.31 along c of the calculated P-3m1 cell", "electronic permittivity": "a mean over directions, with 5.27 along a and 2.15 along c of the calculated P-3m1 cell", "refractive index": "a mean over directions, with 2.29 along a and 1.47 along c of the calculated P-3m1 cell"}, "vCPU_hours": 2.6, "longest_run": "Our DFT code, revPBE DFPT Γ-point phonons, permittivity and Born charges with their ground state (12 atoms, 90 k-points, 144-point k-mesh for the field's response in a reduced basis, spin-polarised): 9.9 min on 16 vCPUs (Intel Xeon)", "notes_on_the_results": {"notes": ["Its relaxation moved far from the starting structure, so its bonding may differ from the real crystal's.", "In revPBE, whose gaps are usually too narrow, the least direct gap is only 0.57 eV, so the index and the figures that follow from it may be too large."]}}, {"method": "RPBE", "program": "our DFT code", "structure_from": "RPBE", "calculation": "the dielectric response", "magnetic_order_of_its_ground_state": "antiferromagnetic", "qualified_as": {"refractive index": "of the electrons alone, at long wavelengths", "birefringence": "of the electrons alone, at long wavelengths; in size"}, "caution": "Some of these results are doubtful; see the notes after them.", "values": {"static permittivity": 6.79, "electronic permittivity": 4.44, "refractive index": 2.11, "birefringence": 0.778}, "details": {"static permittivity": "a mean over directions, with 8.87 along a and 2.64 along c of the calculated P-3m1 cell", "electronic permittivity": "a mean over directions, with 5.45 along a and 2.42 along c of the calculated P-3m1 cell", "refractive index": "a mean over directions, with 2.33 along a and 1.56 along c of the calculated P-3m1 cell"}, "vCPU_hours": 5.4, "longest_run": "Our DFT code, RPBE DFPT Γ-point phonons, permittivity and Born charges with their ground state (12 atoms, 90 k-points, 360-point k-mesh for the field's response in a reduced basis, spin-polarised): 20 min on 16 vCPUs (Intel Xeon)", "notes_on_the_results": {"notes": ["In RPBE, whose gaps are usually too narrow, the least direct gap is only 0.65 eV, so the index and the figures that follow from it may be too large."]}}], "GGAs with dispersion forces": [{"method": "PBE+D3", "program": "our DFT code", "structure_from": "PBE+D3", "calculation": "the dielectric response", "magnetic_order_of_its_ground_state": "antiferromagnetic", "qualified_as": {"refractive index": "of the electrons alone, at long wavelengths", "birefringence": "of the electrons alone, at long wavelengths; in size"}, "caution": "Some of these results are doubtful; see the notes after them.", "values": {"static permittivity": 10.8, "electronic permittivity": 8.89, "refractive index": 2.98, "birefringence": 0.953}, "details": {"static permittivity": "a mean over directions, with 13.3 along a and 5.98 along c of the calculated P-3m1 cell", "electronic permittivity": "a mean over directions, with 10.7 along a and 5.35 along c of the calculated P-3m1 cell", "refractive index": "a mean over directions, with 3.27 along a and 2.31 along c of the calculated P-3m1 cell"}, "vCPU_hours": 1.4, "longest_run": "Our DFT code, PBE+D3 DFPT Γ-point phonons, permittivity and Born charges with their ground state (6 atoms, 300 k-points, 400-point k-mesh for the field's response in a reduced basis, spin-polarised): 5.1 min on 16 vCPUs (Intel Xeon)", "notes_on_the_results": {"notes": ["In PBE+D3, whose gaps are usually too narrow, the least direct gap is only 0.35 eV, so the index and the figures that follow from it may be too large."]}}, {"method": "revPBE+D3", "program": "our DFT code", "structure_from": "revPBE+D3", "calculation": "the dielectric response", "magnetic_order_of_its_ground_state": "antiferromagnetic", "qualified_as": {"refractive index": "of the electrons alone, at long wavelengths", "birefringence": "of the electrons alone, at long wavelengths; in size"}, "caution": "Some of these results are doubtful; see the notes after them.", "values": {"static permittivity": 10.1, "electronic permittivity": 8.0, "refractive index": 2.83, "birefringence": 0.714}, "details": {"static permittivity": "a mean over directions, with 12 along a and 6.15 along c of the calculated P-3m1 cell", "electronic permittivity": "a mean over directions, with 9.28 along a and 5.44 along c of the calculated P-3m1 cell", "refractive index": "a mean over directions, with 3.05 along a and 2.33 along c of the calculated P-3m1 cell"}, "vCPU_hours": 1.2, "longest_run": "Our DFT code, revPBE+D3 DFPT Γ-point phonons, permittivity and Born charges with their ground state (6 atoms, 400 k-points, 400-point k-mesh for the field's response in a reduced basis, 784-point k-mesh for the sum of the electric susceptibility, spin-polarised): 4.7 min on 16 vCPUs (Intel Xeon)", "notes_on_the_results": {"notes": ["In revPBE+D3, whose gaps are usually too narrow, the least direct gap is only 0.45 eV, so the index and the figures that follow from it may be too large."]}}], "meta-GGAs": [{"method": "r²SCAN+D3, with HSE06's ε∞", "program": "our DFT code", "structure_from": "r²SCAN+D3", "calculation": "the dielectric response", "magnetic_order_of_its_ground_state": "antiferromagnetic", "caution": "Some of these results are doubtful; see the notes after them.", "values": {"static permittivity": 6.16}, "details": {"static permittivity": "a mean over directions, with 7.18 along a and 4.13 along c of the calculated P-3m1 cell"}, "vCPU_hours": 2.1, "longest_run": "Our DFT code, HSE06 DFPT permittivity and Born charges with their ground state (6 atoms, 36 k-points, spin-polarised): 5.0 min on 16 vCPUs (Intel Xeon)", "time_is_shared_with": ["HSE06"]}, {"method": "r²SCAN+D4, with HSE06's ε∞", "program": "our DFT code", "structure_from": "r²SCAN+D4", "calculation": "the dielectric response", "magnetic_order_of_its_ground_state": "antiferromagnetic", "caution": "Some of these results are doubtful; see the notes after them.", "values": {"static permittivity": 6.12}, "details": {"static permittivity": "a mean over directions, with 7.16 along a and 4.04 along c of the calculated P-3m1 cell"}, "vCPU_hours": 3.2, "longest_run": "Our DFT code, HSE06 DFPT permittivity and Born charges with their ground state (6 atoms, 36 k-points, spin-polarised): 8.8 min on 16 vCPUs (Intel Xeon)", "time_is_shared_with": ["HSE06"]}, {"method": "r²SCAN+rVV10, with HSE06's ε∞", "program": "our DFT code", "structure_from": "r²SCAN+rVV10", "calculation": "the dielectric response", "magnetic_order_of_its_ground_state": "antiferromagnetic", "caution": "Some of these results are doubtful; see the notes after them.", "values": {"static permittivity": 6.17}, "details": {"static permittivity": "a mean over directions, with 7.16 along a and 4.18 along c of the calculated P-3m1 cell"}, "vCPU_hours": 3.9, "longest_run": "Our DFT code, HSE06 DFPT permittivity and Born charges with their ground state (6 atoms, 36 k-points, spin-polarised): 8.8 min on 16 vCPUs (Intel Xeon)", "time_is_shared_with": ["HSE06"]}, {"method": "r²SCAN, with HSE06's ε∞", "program": "our DFT code", "structure_from": "r²SCAN", "calculation": "the dielectric response", "magnetic_order_of_its_ground_state": "antiferromagnetic", "caution": "Some of these results are doubtful; see the notes after them.", "values": {"static permittivity": 5.93}, "details": {"static permittivity": "a mean over directions, with 7.04 along a and 3.7 along c of the calculated P-3m1 cell"}, "vCPU_hours": 1.7, "longest_run": "Our DFT code, HSE06 DFPT permittivity and Born charges with their ground state (6 atoms, 36 k-points, spin-polarised): 3.9 min on 16 vCPUs (AMD EPYC)", "time_is_shared_with": ["HSE06"]}], "functionals with a Hubbard U": [{"method": "PBE+U", "program": "our DFT code", "structure_from": "PBE+U", "calculation": "the dielectric response", "magnetic_order_of_its_ground_state": "antiferromagnetic", "qualified_as": {"refractive index": "of the electrons alone, at long wavelengths", "birefringence": "of the electrons alone, at long wavelengths; in size"}, "caution": "Some of these results are doubtful; see the notes after them.", "values": {"static permittivity": 5.97, "electronic permittivity": 3.8, "refractive index": 1.95, "birefringence": 0.438}, "details": {"static permittivity": "a mean over directions, with 7.46 along a and 3.01 along c of the calculated P-3m1 cell", "electronic permittivity": "a mean over directions, with 4.35 along a and 2.71 along c of the calculated P-3m1 cell", "refractive index": "a mean over directions, with 2.09 along a and 1.65 along c of the calculated P-3m1 cell"}, "vCPU_hours": 1.6, "longest_run": "Our DFT code, PBE+U DFPT Γ-point phonons, permittivity and Born charges with their ground state (12 atoms, 48 k-points, 4×4×4 k-mesh for the field's response in a reduced basis, spin-polarised): 6.1 min on 16 vCPUs (AMD EPYC)", "notes_on_the_results": {"notes": ["The k-mesh may be coarse for the vibrations. It wasn't refined further, since a small error in their forces would change the static permittivity by under 4%."]}}, {"method": "PBEsol+U", "program": "our DFT code", "relaxed_again_from": "r²SCAN+U+rVV10", "calculation": "the dielectric response", "magnetic_order_of_its_ground_state": "antiferromagnetic", "qualified_as": {"static permittivity": "on the crystal relaxed again in that, with a U of 3.32 eV on Co", "electronic permittivity": "on the crystal relaxed again in that, with a U of 3.32 eV on Co", "refractive index": "of the electrons alone, at long wavelengths, on the crystal relaxed again in that, with a U of 3.32 eV on Co", "birefringence": "of the electrons alone, at long wavelengths, on the crystal relaxed again in that, with a U of 3.32 eV on Co; in size"}, "values": {"static permittivity": 6.35, "electronic permittivity": 4.5, "refractive index": 2.12, "birefringence": 0.346}, "details": {"static permittivity": "a mean over directions, with 7.54 along a and 3.97 along c of the calculated P-3m1 cell", "electronic permittivity": "a mean over directions, with 4.98 along a and 3.55 along c of the calculated P-3m1 cell", "refractive index": "a mean over directions, with 2.23 along a and 1.89 along c of the calculated P-3m1 cell"}, "vCPU_hours": 0.71, "longest_run": "Our DFT code, PBEsol+U DFPT Γ-point phonons, permittivity and Born charges with their ground state (6 atoms, 144 k-points, 192-point k-mesh for the field's response in a reduced basis, spin-polarised): 2.1 min on 16 vCPUs (Intel Xeon)"}, {"method": "PBEsol+U", "program": "VASP 6.6.1", "relaxed_again_from": "r²SCAN+U+rVV10", "calculation": "the dielectric response", "magnetic_order_of_its_ground_state": "antiferromagnetic", "qualified_as": {"static permittivity": "on the crystal relaxed again in that", "electronic permittivity": "on the crystal relaxed again in that", "refractive index": "of the electrons alone, at long wavelengths, on the crystal relaxed again in that", "birefringence": "of the electrons alone, at long wavelengths, on the crystal relaxed again in that; in size"}, "notes": ["VASP calculated the response to a field by perturbation theory, and the vibrations at Γ from displacements in PBEsol+U, for the crystal as our DFT code relaxed it, in its magnetic order."], "values": {"static permittivity": 6.2, "electronic permittivity": 4.43, "refractive index": 2.1, "birefringence": 0.337}, "details": {"static permittivity": "a mean over directions, with 7.33 along a and 3.94 along c of the calculated P-3m1 cell", "electronic permittivity": "a mean over directions, with 4.89 along a and 3.51 along c of the calculated P-3m1 cell", "refractive index": "a mean over directions, with 2.21 along a and 1.87 along c of the calculated P-3m1 cell"}}, {"method": "r²SCAN+U+rVV10 with independent particles and r²SCAN+U+rVV10's gap", "program": "our DFT code", "structure_from": "r²SCAN+U+rVV10", "calculation": "an absorption spectrum", "magnetic_order_of_its_ground_state": "antiferromagnetic", "qualified_as": {"electronic permittivity": "a mean over directions"}, "values": {"electronic permittivity": 4.5}, "vCPU_hours": 0.46, "longest_run": "Our DFT code, r²SCAN+U+rVV10 single point with independent-particle optics (6 atoms, 300 k-points, 38 empty bands, spin-polarised): 6.6 min on 4 vCPUs (Intel Xeon)", "time_is_shared_with": ["r²SCAN+U+rVV10 with independent particles and r²SCAN+U+rVV10's gap, at 589 nm", "r²SCAN+U+rVV10 with independent particles and r²SCAN+U+rVV10's gap, at long wavelengths"]}, {"method": "r²SCAN+U+rVV10 with independent particles and r²SCAN+U+rVV10's gap, at 589 nm", "program": "our DFT code", "structure_from": "r²SCAN+U+rVV10", "calculation": "an absorption spectrum", "magnetic_order_of_its_ground_state": "antiferromagnetic", "qualified_as": {"refractive index": "a mean over directions", "birefringence": "in size"}, "values": {"refractive index": 2.22, "birefringence": 0.0836}, "vCPU_hours": 0.46, "longest_run": "Our DFT code, r²SCAN+U+rVV10 single point with independent-particle optics (6 atoms, 300 k-points, 38 empty bands, spin-polarised): 6.6 min on 4 vCPUs (Intel Xeon)", "time_is_shared_with": ["r²SCAN+U+rVV10 with independent particles and r²SCAN+U+rVV10's gap", "r²SCAN+U+rVV10 with independent particles and r²SCAN+U+rVV10's gap, at long wavelengths"]}, {"method": "r²SCAN+U+rVV10 with independent particles and r²SCAN+U+rVV10's gap, at long wavelengths", "program": "our DFT code", "structure_from": "r²SCAN+U+rVV10", "calculation": "an absorption spectrum", "magnetic_order_of_its_ground_state": "antiferromagnetic", "qualified_as": {"refractive index": "a mean over directions", "birefringence": "in size"}, "values": {"refractive index": 2.12, "birefringence": 0.0712}, "vCPU_hours": 0.46, "longest_run": "Our DFT code, r²SCAN+U+rVV10 single point with independent-particle optics (6 atoms, 300 k-points, 38 empty bands, spin-polarised): 6.6 min on 4 vCPUs (Intel Xeon)", "time_is_shared_with": ["r²SCAN+U+rVV10 with independent particles and r²SCAN+U+rVV10's gap", "r²SCAN+U+rVV10 with independent particles and r²SCAN+U+rVV10's gap, at 589 nm"]}, {"method": "r²SCAN+U+rVV10, with HSE06's ε∞", "program": "our DFT code", "structure_from": "r²SCAN+U+rVV10", "calculation": "the dielectric response", "magnetic_order_of_its_ground_state": "antiferromagnetic", "caution": "Some of these results are doubtful; see the notes after them.", "values": {"static permittivity": 6.22}, "details": {"static permittivity": "a mean over directions, with 7.25 along a and 4.15 along c of the calculated P-3m1 cell"}, "vCPU_hours": 4.2, "longest_run": "Our DFT code, HSE06 DFPT permittivity and Born charges with their ground state (6 atoms, 36 k-points, spin-polarised): 13 min on 16 vCPUs (Intel Xeon)", "time_is_shared_with": ["HSE06"]}], "hybrid functionals": [{"method": "B3LYP", "program": "our DFT code", "structure_from": "B3LYP", "calculation": "the dielectric response", "magnetic_order_of_its_ground_state": "ferromagnetic, undecided", "qualified_as": {"refractive index": "of the electrons alone, at long wavelengths", "birefringence": "of the electrons alone, at long wavelengths; in size"}, "caution": "Some of these results are doubtful; see the notes after them.", "values": {"static permittivity": 4.69, "electronic permittivity": 2.81, "refractive index": 1.68, "birefringence": 0.414}, "details": {"static permittivity": "a mean over directions, with 6 along a and 2.08 along c of the calculated P-3m1 cell", "electronic permittivity": "a mean over directions, with 3.25 along a and 1.93 along c of the calculated P-3m1 cell", "refractive index": "a mean over directions, with 1.8 along a and 1.39 along c of the calculated P-3m1 cell"}, "vCPU_hours": 4.1, "longest_run": "Our DFT code, B3LYP DFPT Γ-point phonons with their ground state (3 atoms, 144 k-points, spin-polarised): 4.4 min on 32 vCPUs (AMD EPYC)", "notes_on_the_results": {"notes": ["Its relaxation moved far from the starting structure, so its bonding may differ from the real crystal's."]}}, {"method": "HSE06", "program": "our DFT code", "structure_from": "r²SCAN+U+rVV10", "calculation": "the dielectric response", "magnetic_order_of_its_ground_state": "antiferromagnetic", "qualified_as": {"electronic permittivity": "on the structure from r²SCAN+U+rVV10", "refractive index": "on the structure from r²SCAN+U+rVV10, of the electrons alone, at long wavelengths", "birefringence": "on the structure from r²SCAN+U+rVV10, of the electrons alone, at long wavelengths; in size"}, "values": {"electronic permittivity": 4.05, "refractive index": 2.01, "birefringence": 0.208}, "details": {"electronic permittivity": "a mean over directions, with 4.32 along a and 3.5 along c of the calculated P-3m1 cell", "refractive index": "a mean over directions, with 2.08 along a and 1.87 along c of the calculated P-3m1 cell"}, "vCPU_hours": 3.6, "longest_run": "Our DFT code, HSE06 DFPT permittivity and Born charges with their ground state (6 atoms, 36 k-points, spin-polarised): 13 min on 16 vCPUs (Intel Xeon)", "time_is_shared_with": ["r²SCAN+U+rVV10, with HSE06's ε∞"]}, {"method": "HSE06", "program": "our DFT code", "structure_from": "HSE06", "calculation": "the dielectric response", "magnetic_order_of_its_ground_state": "antiferromagnetic, undecided", "qualified_as": {"refractive index": "of the electrons alone, at long wavelengths", "birefringence": "of the electrons alone, at long wavelengths; in size"}, "values": {"static permittivity": 5.41, "electronic permittivity": 3.46, "refractive index": 1.86, "birefringence": 0.321}, "details": {"static permittivity": "a mean over directions, with 6.6 along a and 3.03 along c of the calculated P-3m1 cell", "electronic permittivity": "a mean over directions, with 3.85 along a and 2.69 along c of the calculated P-3m1 cell", "refractive index": "a mean over directions, with 1.96 along a and 1.64 along c of the calculated P-3m1 cell"}, "vCPU_hours": 38, "longest_run": "Our DFT code, HSE06 DFPT permittivity and Born charges with their ground state (6 atoms, 36 k-points, 36-point k-mesh for the field's response in a reduced basis, 224-point k-mesh for the sum of the electric susceptibility, 4×4×4 k-mesh for the exact exchange in that response, spin-polarised): 60 min on 32 vCPUs (AMD EPYC)"}, {"method": "HSE06", "program": "our DFT code", "structure_from": "r²SCAN", "calculation": "the dielectric response", "magnetic_order_of_its_ground_state": "antiferromagnetic", "qualified_as": {"electronic permittivity": "on the structure from r²SCAN", "refractive index": "on the structure from r²SCAN, of the electrons alone, at long wavelengths", "birefringence": "on the structure from r²SCAN, of the electrons alone, at long wavelengths; in size"}, "values": {"electronic permittivity": 3.84, "refractive index": 1.96, "birefringence": 0.255}, "details": {"electronic permittivity": "a mean over directions, with 4.17 along a and 3.19 along c of the calculated P-3m1 cell", "refractive index": "a mean over directions, with 2.04 along a and 1.79 along c of the calculated P-3m1 cell"}, "vCPU_hours": 1.2, "longest_run": "Our DFT code, HSE06 DFPT permittivity and Born charges with their ground state (6 atoms, 36 k-points, spin-polarised): 3.9 min on 16 vCPUs (AMD EPYC)", "time_is_shared_with": ["r²SCAN, with HSE06's ε∞"]}, {"method": "HSE06", "program": "our DFT code", "structure_from": "r²SCAN+rVV10", "calculation": "the dielectric response", "magnetic_order_of_its_ground_state": "antiferromagnetic", "qualified_as": {"electronic permittivity": "on the structure from r²SCAN+rVV10", "refractive index": "on the structure from r²SCAN+rVV10, of the electrons alone, at long wavelengths", "birefringence": "on the structure from r²SCAN+rVV10, of the electrons alone, at long wavelengths; in size"}, "values": {"electronic permittivity": 4.09, "refractive index": 2.02, "birefringence": 0.208}, "details": {"electronic permittivity": "a mean over directions, with 4.37 along a and 3.54 along c of the calculated P-3m1 cell", "refractive index": "a mean over directions, with 2.09 along a and 1.88 along c of the calculated P-3m1 cell"}, "vCPU_hours": 2.8, "longest_run": "Our DFT code, HSE06 DFPT permittivity and Born charges with their ground state (6 atoms, 36 k-points, spin-polarised): 8.8 min on 16 vCPUs (Intel Xeon)", "time_is_shared_with": ["r²SCAN+rVV10, with HSE06's ε∞"]}, {"method": "HSE06", "program": "our DFT code", "structure_from": "r²SCAN+D3", "calculation": "the dielectric response", "magnetic_order_of_its_ground_state": "antiferromagnetic", "qualified_as": {"electronic permittivity": "on the structure from r²SCAN+D3", "refractive index": "on the structure from r²SCAN+D3, of the electrons alone, at long wavelengths", "birefringence": "on the structure from r²SCAN+D3, of the electrons alone, at long wavelengths; in size"}, "values": {"electronic permittivity": 4.07, "refractive index": 2.02, "birefringence": 0.214}, "details": {"electronic permittivity": "a mean over directions, with 4.35 along a and 3.5 along c of the calculated P-3m1 cell", "refractive index": "a mean over directions, with 2.09 along a and 1.87 along c of the calculated P-3m1 cell"}, "vCPU_hours": 1.5, "longest_run": "Our DFT code, HSE06 DFPT permittivity and Born charges with their ground state (6 atoms, 36 k-points, spin-polarised): 5.0 min on 16 vCPUs (Intel Xeon)", "time_is_shared_with": ["r²SCAN+D3, with HSE06's ε∞"]}, {"method": "HSE06", "program": "our DFT code", "structure_from": "r²SCAN+D4", "calculation": "the dielectric response", "magnetic_order_of_its_ground_state": "antiferromagnetic", "qualified_as": {"electronic permittivity": "on the structure from r²SCAN+D4", "refractive index": "on the structure from r²SCAN+D4, of the electrons alone, at long wavelengths", "birefringence": "on the structure from r²SCAN+D4, of the electrons alone, at long wavelengths; in size"}, "values": {"electronic permittivity": 4.02, "refractive index": 2.0, "birefringence": 0.223}, "details": {"electronic permittivity": "a mean over directions, with 4.31 along a and 3.43 along c of the calculated P-3m1 cell", "refractive index": "a mean over directions, with 2.08 along a and 1.85 along c of the calculated P-3m1 cell"}, "vCPU_hours": 2.4, "longest_run": "Our DFT code, HSE06 DFPT permittivity and Born charges with their ground state (6 atoms, 36 k-points, spin-polarised): 8.8 min on 16 vCPUs (Intel Xeon)", "time_is_shared_with": ["r²SCAN+D4, with HSE06's ε∞"]}, {"method": "HSE06+D3", "program": "our DFT code", "structure_from": "HSE06+D3", "calculation": "the dielectric response", "magnetic_order_of_its_ground_state": "antiferromagnetic", "qualified_as": {"refractive index": "of the electrons alone, at long wavelengths", "birefringence": "of the electrons alone, at long wavelengths; in size"}, "caution": "Some of these results are doubtful; see the notes after them.", "values": {"static permittivity": 6.21, "electronic permittivity": 4.14, "refractive index": 2.04, "birefringence": 0.2}, "details": {"static permittivity": "a mean over directions, with 7.18 along a and 4.27 along c of the calculated P-3m1 cell", "electronic permittivity": "a mean over directions, with 4.41 along a and 3.61 along c of the calculated P-3m1 cell", "refractive index": "a mean over directions, with 2.1 along a and 1.9 along c of the calculated P-3m1 cell"}, "vCPU_hours": 28, "longest_run": "Our DFT code, HSE06 DFPT permittivity and Born charges with their ground state (6 atoms, 144 k-points, 192-point k-mesh for the field's response in a reduced basis, 1,600-point k-mesh for the sum of the electric susceptibility, 4×4×4 k-mesh for the exact exchange in that response, spin-polarised): 42 min on 32 vCPUs (AMD EPYC)"}, {"method": "HSEsol", "program": "our DFT code", "structure_from": "HSEsol", "calculation": "the dielectric response", "magnetic_order_of_its_ground_state": "antiferromagnetic, undecided", "qualified_as": {"refractive index": "of the electrons alone, at long wavelengths", "birefringence": "of the electrons alone, at long wavelengths; in size"}, "values": {"static permittivity": 5.7, "electronic permittivity": 3.89, "refractive index": 1.97, "birefringence": 0.286}, "details": {"static permittivity": "a mean over directions, with 6.76 along a and 3.59 along c of the calculated P-3m1 cell", "electronic permittivity": "a mean over directions, with 4.25 along a and 3.15 along c of the calculated P-3m1 cell", "refractive index": "a mean over directions, with 2.06 along a and 1.78 along c of the calculated P-3m1 cell"}, "vCPU_hours": 34, "longest_run": "Our DFT code, HSEsol DFPT permittivity and Born charges with their ground state (6 atoms, 144 k-points, 192-point k-mesh for the field's response in a reduced basis, 1,600-point k-mesh for the sum of the electric susceptibility, 4×4×4 k-mesh for the exact exchange in that response, spin-polarised): 53 min on 32 vCPUs (AMD EPYC)"}, {"method": "PBE0", "program": "our DFT code", "structure_from": "PBE0", "calculation": "the dielectric response", "magnetic_order_of_its_ground_state": "antiferromagnetic, undecided", "qualified_as": {"refractive index": "of the electrons alone, at long wavelengths", "birefringence": "of the electrons alone, at long wavelengths; in size"}, "values": {"static permittivity": 5.41, "electronic permittivity": 3.44, "refractive index": 1.85, "birefringence": 0.32}, "details": {"static permittivity": "a mean over directions, with 6.6 along a and 3.02 along c of the calculated P-3m1 cell", "electronic permittivity": "a mean over directions, with 3.82 along a and 2.67 along c of the calculated P-3m1 cell", "refractive index": "a mean over directions, with 1.95 along a and 1.63 along c of the calculated P-3m1 cell"}, "vCPU_hours": 5.8, "longest_run": "Our DFT code, PBE0 DFPT Γ-point phonons with their ground state (6 atoms, 36 k-points, spin-polarised): 8.1 min on 32 vCPUs (AMD EPYC)"}, {"method": "r²SCAN+U+rVV10 with independent particles and HSE06's gap", "program": "our DFT code", "structure_from": "r²SCAN+U+rVV10", "calculation": "an absorption spectrum", "magnetic_order_of_its_ground_state": "antiferromagnetic", "qualified_as": {"electronic permittivity": "a mean over directions"}, "values": {"electronic permittivity": 4.13}, "vCPU_hours": 0.76, "longest_run": "Our DFT code, r²SCAN+U+rVV10 single point with independent-particle optics (6 atoms, 300 k-points, 38 empty bands, spin-polarised): 6.6 min on 4 vCPUs (Intel Xeon)", "time_is_shared_with": ["r²SCAN+U+rVV10 with independent particles and HSE06's gap, at 589 nm", "r²SCAN+U+rVV10 with independent particles and HSE06's gap, at long wavelengths"]}, {"method": "r²SCAN+U+rVV10 with independent particles and HSE06's gap, at 589 nm", "program": "our DFT code", "structure_from": "r²SCAN+U+rVV10", "calculation": "an absorption spectrum", "magnetic_order_of_its_ground_state": "antiferromagnetic", "qualified_as": {"refractive index": "a mean over directions", "birefringence": "in size"}, "values": {"refractive index": 2.09, "birefringence": 0.0704}, "vCPU_hours": 0.76, "longest_run": "Our DFT code, r²SCAN+U+rVV10 single point with independent-particle optics (6 atoms, 300 k-points, 38 empty bands, spin-polarised): 6.6 min on 4 vCPUs (Intel Xeon)", "time_is_shared_with": ["r²SCAN+U+rVV10 with independent particles and HSE06's gap", "r²SCAN+U+rVV10 with independent particles and HSE06's gap, at long wavelengths"]}, {"method": "r²SCAN+U+rVV10 with independent particles and HSE06's gap, at long wavelengths", "program": "our DFT code", "structure_from": "r²SCAN+U+rVV10", "calculation": "an absorption spectrum", "magnetic_order_of_its_ground_state": "antiferromagnetic", "qualified_as": {"refractive index": "a mean over directions", "birefringence": "in size"}, "values": {"refractive index": 2.03, "birefringence": 0.0629}, "vCPU_hours": 0.76, "longest_run": "Our DFT code, r²SCAN+U+rVV10 single point with independent-particle optics (6 atoms, 300 k-points, 38 empty bands, spin-polarised): 6.6 min on 4 vCPUs (Intel Xeon)", "time_is_shared_with": ["r²SCAN+U+rVV10 with independent particles and HSE06's gap", "r²SCAN+U+rVV10 with independent particles and HSE06's gap, at 589 nm"]}], "GW and the Bethe–Salpeter equation": [{"method": "r²SCAN+U+rVV10 with independent particles and G₀W₀'s gap", "program": "Our DFT code; VASP 6.6.1", "structure_from": "r²SCAN+U+rVV10", "calculation": "an absorption spectrum", "magnetic_order_of_its_ground_state": "antiferromagnetic", "qualified_as": {"electronic permittivity": "a mean over directions"}, "values": {"electronic permittivity": 4.36}}, {"method": "r²SCAN+U+rVV10 with independent particles and G₀W₀'s gap, at 589 nm", "program": "Our DFT code; VASP 6.6.1", "structure_from": "r²SCAN+U+rVV10", "calculation": "an absorption spectrum", "magnetic_order_of_its_ground_state": "antiferromagnetic", "qualified_as": {"refractive index": "a mean over directions", "birefringence": "in size"}, "notes": ["A shift to G₀W₀'s gap, with no excitons to draw the absorption back down, tends to make the index and its dispersion too low, most where the gap is wide."], "values": {"refractive index": 2.17, "birefringence": 0.0784}}, {"method": "r²SCAN+U+rVV10 with independent particles and G₀W₀'s gap, at long wavelengths", "program": "Our DFT code; VASP 6.6.1", "structure_from": "r²SCAN+U+rVV10", "calculation": "an absorption spectrum", "magnetic_order_of_its_ground_state": "antiferromagnetic", "qualified_as": {"refractive index": "a mean over directions", "birefringence": "in size"}, "notes": ["A shift to G₀W₀'s gap, with no excitons to draw the absorption back down, tends to make the index and its dispersion too low, most where the gap is wide."], "values": {"refractive index": 2.09, "birefringence": 0.0681}}]}, "without_a_value": [{"methods": ["the dielectric response, on r²SCANh in our DFT code"], "why": "It ran, and gave no value of this that we count. Its report says: A magnet's response isn't set up here in r²SCANh."}, {"methods": ["the dielectric response, on r²SCAN0 in our DFT code"], "why": "It ran, and gave no value of this that we count. Its report says: A magnet's response isn't set up here in r²SCAN0."}, {"methods": ["the dielectric response, on LDA in our DFT code"], "why": "Our set-up doesn't run it: A permittivity needs an insulator, and this crystal has no gap, or almost none. That goes by its ground state in LDA, and not by the real crystal."}, {"methods": ["the dielectric response, on PBEsol in our DFT code"], "why": "It ran, and gave no value of this that we count. Its report says: This tool's values are printed only as calculated, and are too unsure to count as results. In PBEsol the least direct gap is only 0.27 eV, under our limit of 0.3 eV, below which the response to a field may not be converged."}, {"methods": ["the electrons' response (functional: pbesol)"], "why": "It ran, and gave no value of this that we count. Its report says: This tool's values are printed only as calculated, and are too unsure to count as results. In PBEsol the least direct gap is under our limit of 0.3 eV, below which the response to a field may not be converged."}, {"methods": ["the electrons' response (functional: r2scan)"], "why": "Our set-up doesn't run it: The response to a field isn't set up here in r²SCAN for a magnet."}], "notes_on_the_results": {"notes_on_several_methods": [{"methods": ["BLYP", "revPBE", "RPBE", "B3LYP"], "note": "Its layers, chains or molecules are all but unbound in this functional, so its volume probably depends on where the relaxation stopped."}, {"methods": ["PBE+D3", "revPBE+D3", "r²SCAN+D3, with HSE06's ε∞", "HSE06 in our DFT code, on the structure from r²SCAN+D3", "HSE06+D3"], "note": "D3's coefficients change steeply with this crystal's size, which may have given it a false cell, energy, modulus or magnetic order."}, {"methods": ["r²SCAN+D3, with HSE06's ε∞", "r²SCAN+D4, with HSE06's ε∞", "r²SCAN+rVV10, with HSE06's ε∞", "r²SCAN, with HSE06's ε∞", "r²SCAN+U+rVV10, with HSE06's ε∞", "HSE06 in our DFT code, on the structure from r²SCAN+U+rVV10", "HSE06 in our DFT code, on the structure from r²SCAN", "HSE06 in our DFT code, on the structure from r²SCAN+rVV10", "HSE06 in our DFT code, on the structure from r²SCAN+D3", "HSE06 in our DFT code, on the structure from r²SCAN+D4"], "note": "The field's k-mesh was a little too coarse. So the response is corrected by half of the change that PBEsol+U shows from that mesh to a converged one, since HSE06's electronic permittivity changed by about that share in our tests."}]}}